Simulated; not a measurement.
{"formula": "CsLu7S11", "space_group": "Cmce", "property": "relaxed structure and ground state", "method": {"name": "B3LYP", "program": "dft", "in_general": "The crystal is relaxed with density functional theory in a plane-wave PAW code, using B3LYP, a hybrid functional that was fitted to molecules, with a fifth of exact exchange, with spin. DFT starts from a learned potential's guess (PET-MAD or PET-OMat) where that lies near the starting structure, and from the starting structure too where the guess goes far. A few collinear magnetic orders are tried wherever a moment survives, and the relaxation keeps the starting symmetry unless such an order lowers it. All this is at 0 K, for perfectly ordered crystals, without zero-point energy, spin–orbit coupling, a Hubbard U or long-range dispersion forces. Here r²SCAN relaxes each crystal first and searches its magnetic orders. B3LYP then relaxes it again on a coarser k-mesh, and its energy is corrected to the usual mesh by the change that r²SCAN shows between the two. In HSE06, where we tested it, that leaves an error of about 2 meV per atom in an insulator, and up to 20 in a metal. Where both functionals give a crystal no moments and a gap of over 0.15 eV, and r²SCAN shows that the coarser mesh displaces its structure, that is corrected in the same way."}, "structure": {"cell": {"a": 15.607, "b": 13.587, "c": 19.09}, "sites": [["Cs", "8f", 0, 0.0913, 0.0939], ["Lu", "8c", 0.25, 0.25, 0], ["Lu", "8d", 0.3778, 0, 0], ["Lu", "8f", 0, 0.0965, 0.6761], ["Lu", "16g", 0.1276, 0.1752, 0.3257], ["Lu", "16g", 0.2441, 0.0787, 0.8411], ["S", "8e", 0.25, 0.2642, 0.25], ["S", "8f", 0, 0.0716, 0.4084], ["S", "8f", 0, 0.2392, 0.2482], ["S", "16g", 0.1276, 0.1588, 0.5826], ["S", "16g", 0.1318, 0.1738, 0.9153], ["S", "16g", 0.1302, 0.0027, 0.7442], ["S", "16g", 0.2406, 0.0863, 0.4176]], "relaxed_in": "B3LYP", "starting_structure": "a measured one from the Crystallography Open Database", "before_relaxation": {"space_group": "Cmce", "cell": {"a": 15.228, "b": 13.357, "c": 18.777}, "sites": [["Cs", "8f", 0, 0.0896, 0.0911], ["Lu", "8c", 0.25, 0.25, 0], ["Lu", "8d", 0.3768, 0, 0], ["Lu", "8f", 0, 0.0969, 0.6758], ["Lu", "16g", 0.1271, 0.1743, 0.3265], ["Lu", "16g", 0.2432, 0.0795, 0.8411], ["S", "8e", 0.25, 0.2638, 0.25], ["S", "8f", 0, 0.0742, 0.4089], ["S", "8f", 0, 0.2363, 0.246], ["S", "16g", 0.1264, 0.1603, 0.5821], ["S", "16g", 0.1277, 0.1727, 0.9165], ["S", "16g", 0.1295, 0.0023, 0.7449], ["S", "16g", 0.2438, 0.0862, 0.4177]]}}, "values": {"volume_Å3_per_atom": 26.63, "density_g_per_cm3": 5.61, "formation_energy_eV_per_atom": -2.308, "band_gap_eV": 3.46, "least_direct_gap_eV": 3.51, "magnetic_order": "none"}, "measured": ["Measured at an unlisted temperature: a = 15.228 Å, b = 13.357 Å and c = 18.777 Å (Lin et al., Inorganic Chemistry, 2012; COD 4328906). The relaxed volume is 6.0% larger. In the measured cell, the relaxed fractional coordinates put every atom within 0.07 Å of its measured place."], "notes_on_the_results": {"notes": ["Relaxed CsLu₇S₁₁: space group Cmce, 76 atoms in the primitive cell, 26.63 Å³ per atom, 5.61 g/cm³", "Neighbours: Cs has 11 S at 3.57 to 4.15 Å. Lu1, Lu2 and Lu4 have 6 S at 2.63 to 2.90 Å [LuS₆ octahedron, uneven bonds, angles 81 to 97°]. Lu3 has 6 S (1 at 2.62, 2 at 2.73 and 3 at 2.80 Å) [LuS₆ octahedron, angles 83 to 98°]. Lu5 has 6 S at 2.60 to 2.77 Å [LuS₆ octahedron, angles 84 to 100°]. S1 has 4 Lu (2 at 2.68 and 2 at 2.76 Å). S2 has 5 Lu (2 at 2.76, 1 at 2.80 and 2 at 2.90 Å). S3 has 3 Lu (1 at 2.62 and 2 at 2.63 Å) and 1 Cs at 3.57 Å. S4 and S6 have 4 Lu at 2.67 to 2.80 Å and 1 Cs at 3.91 to 3.94 Å. S5 has 3 Lu (1 at 2.60, 1 at 2.66 and 1 at 2.67 Å) and 2 Cs at 4.14 and 4.15 Å. S7 has 4 Lu at 2.69 to 2.77 Å and 1 Cs at 4.05 Å. The shortest Lu–Lu distance is 3.48 Å.", "Formation energy: −2.308 eV per atom, from bcc Cs (space group Im-3m), hcp Lu (space group P6_3/mmc, ferromagnetic in the lowest state that our search found in B3LYP, unlike the real metal) and orthorhombic S₈ (space group Fddd).", "Magnetism: no moments.", "r²SCAN had relaxed the crystal to 25.23 Å³ per atom.", "Band gap (B3LYP): 3.46 eV, indirect, from Γ to the zone-boundary point k = (1, 0, 0). The least direct gap is 3.51 eV, at the zone-boundary point k = (1, 0, 0). On this structure r²SCAN's gap is 2.45 eV, and its least direct gap is 2.49 eV. Here k is in the reciprocal axes of the conventional cell."]}, "run_times": {"this_calculation": ["The learned potential PET-MAD, first guess at the structure, which DFT may not use (76 atoms): 10 s on 4 vCPUs (Intel Xeon).", "r²SCAN single point, 3 runs (76 atoms): from 60 s (8 k-points, spin-polarised) to 1.8 min (18 k-points) on 16 vCPUs, summing to 4.4 min.", "r²SCAN single point (76 atoms, 2 k-points): 42 s on 4 vCPUs (AMD EPYC).", "r²SCAN relaxation (76 atoms, 8 k-points, 5 steps): 69 s on 16 vCPUs (AMD EPYC).", "B3LYP relaxation (76 atoms, 2 k-points, 6 steps): 3.1 min on 32 vCPUs (Intel Xeon).", "r²SCAN single point with band energies, 2 runs (76 atoms, 8 k-points): 70 s (bands at 13 k-points) and 73 s (bands at 8 k-points) on 16 vCPUs (Intel Xeon).", "B3LYP single point (76 atoms, 4 k-points): 2.2 min on 32 vCPUs (AMD EPYC).", "Together these used 5.0 vCPU-hours."]}}